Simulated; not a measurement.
{"formula": "NiRuIr6", "space_group": "P4/mmm", "property": "magnetic moments under pressure", "method": {"name": "r²SCAN, from cells of slightly less and more volume with the shape and atoms relaxed, at 0 K", "program": "dft", "known_error": "In our tests of r²SCAN on three strongly magnetic metals, the net moment's fall with pressure was within 12% of the measured one in two of them, but three times too small in YFe₂, and in 29 crystals whose d ln m/d ln V was 1 or more, another meta-GGA found no magnetic order in half, and typically differed by a factor of two in the rest."}, "notes": ["The values leave out spin–orbit coupling.", "The remaining notes are on the crystal's structure and ground state.", "r²SCAN can give a metal moments that are too large, or that the real one lacks, and can choose the wrong order."], "structure": {"cell": {"a": 3.8, "c": 7.616}, "sites": [["Ni", "1a", 0, 0, 0], ["Ru", "1b", 0, 0, 0.5], ["Ir", "1c", 0.5, 0.5, 0], ["Ir", "1d", 0.5, 0.5, 0.5], ["Ir", "4i", 0, 0.5, 0.2505]], "relaxed_in": "r²SCAN", "starting_structure": "a calculated one from the Alexandria database"}, "values": {"log_moment_slope_with_log_volume": 5.55, "hydrostatic_bulk_modulus_GPa": 343}, "ground_state": {"method": "r²SCAN", "program": "dft", "energy_above_hull_meV_per_atom": 31, "magnetic_order": "antiferromagnetic"}, "notes_on_the_results": {"notes": ["With 2% less and more volume (steps of 0.02 in ln V), and the shape and atoms relaxed, in the same magnetic order, the pressure changes by +7.21 and −6.52 GPa, which is a bulk modulus of 343 GPa. Each 1% of volume changes a by 0.33% and c by 0.33%.", "The integral of the spin density's size, which is 0.11 μB per atom, changes by −11.73% when squeezed and by +10.47% when stretched, so d ln m/d ln V is 5.55."]}, "run_times": {"this_property": ["r²SCAN relaxation in a fixed cell, 6 runs (32 atoms, 200 k-points, spin-polarised): from 1.7 min to 3.8 min (both of those: 2 steps) on 16 vCPUs (AMD EPYC), summing to 16 min."]}}